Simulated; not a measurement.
{"formula": "CuInCr4Se8", "space_group": "F-43m", "property": "effective masses", "method": {"name": "r²SCAN without spin–orbit coupling or phonons, as the bare bands' conductivity masses, averaged over each edge's carriers at 300 K", "program": "The DFT code and BoltzTraP2 26.3.1", "known_error": "We have no test on magnets, whose masses depend strongly on the functional."}, "notes": ["The distance to the next band is the least at one k-point, among the states within 0.1 eV of the edge.", "A density-of-states mass is that of one band with both spins which would hold as many carriers.", "Spin–orbit coupling on its heavy atoms can change the masses markedly.", "Spin–orbit coupling splits a degenerate valence top, and in our tests on nine cubic crystals made the holes' density-of-states mass 1.8 times lighter.", "The moments are held in their order, which a real crystal may have lost at 300 K. Another order, even of nearly the same energy, can halve or double a heavy mass.", "The remaining notes are on the crystal's structure and ground state.", "r²SCAN can choose the wrong magnetic order, or give one to a crystal that really has none."], "caution": "Some of these results are doubtful; see the notes after them.", "values": {"electron_mass_mₑ": 0.14, "electron_density_of_states_mass_mₑ": 0.074, "effective_density_of_conduction_states_at_300_K_per_cm3": 5.1e+17, "conduction_bottom_at": "Γ", "distance_to_the_next_conduction_band_of_its_spin_eV": 1.23, "distance_to_the_conduction_bottom_of_the_other_spin_eV": 0.47, "hole_mass_mₑ": 2.6, "hole_density_of_states_mass_mₑ": 3.8, "effective_density_of_valence_states_at_300_K_per_cm3": 1.9e+20, "valence_top_at": "Γ", "distance_to_the_next_valence_band_of_its_spin_eV": 0.0, "distance_to_the_valence_top_of_the_other_spin_eV": 0.06}, "structure": {"cell": {"a": 10.636}, "sites": [["Cu", "4a", 0, 0, 0], ["In", "4c", 0.25, 0.25, 0.25], ["Cr", "16e", 0.6294, 0.6294, 0.6294], ["Se", "16e", 0.3892, 0.3892, 0.3892], ["Se", "16e", 0.8667, 0.8667, 0.8667]], "relaxed_in": "r²SCAN", "starting_structure": "a calculated one from the Materials Project"}, "ground_state": {"method": "r²SCAN", "program": "dft", "energy_above_hull_meV_per_atom": 0, "magnetic_order": "ferromagnetic"}, "notes_on_the_results": {"notes": ["Three bands of one spin meet at the valence top.", "The gap of these bands, 0.13 eV, is well under HSE06's, 0.56, but HSE06 can overstate the gaps of such compounds, so either may be the nearer.", "The real crystal may be a metal, without these band edges.", "The remaining notes are on the crystal's structure and ground state.", "Calculated moments can open a gap as narrow as this crystal's in one that is really a metal, as r²SCAN's do in TaSe₂, though a real gap may also be wider."]}, "run_times": {"this_property": ["r²SCAN single point with band energies, 6 runs (14 atoms, 128 k-points, spin-polarised): from 21 s (bands at 16 k-points) to 2.4 min (bands at 320 k-points) on 16 vCPUs (AMD EPYC), summing to 7.0 min.", "BoltzTraP2, band interpolation and Boltzmann transport (14 atoms, 8 bands, 182 irreducible k-points): 12 s on 4 vCPUs (AMD EPYC).", "Together these used 1.9 vCPU-hours."]}}